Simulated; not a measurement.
{"formula": "Na2UCl6", "space_group": "P4_2/mnm", "property": "orbital make-up of the electronic states", "method": {"name": "r²SCAN+U (U = 1 eV on uranium), with Löwdin's projections of the states", "program": "dft", "known_error": "We haven't tested it with a U on an f shell, and without a U another choice of orbitals often changes a share by 10 to 60% of itself, and typically moves a centre by 0.1 eV, or by 0.3 for an early metal's d and 0.7 for a metal's p."}, "notes": ["The DFT code projects the states on free atoms' orbitals, made orthogonal by Löwdin's method, and our own script averages over energy, so counts and shares are approximate.", "A shell's centre is the mean energy of the middle 80% of its filled states, over all its element's atoms, and its marks are the means around their 10% and 90% points. Its count includes its share of the bonds, so a formally empty shell has one too.", "Energies are from the valence-band top, and states are counted down to −12 eV, or −17 for U 6d and Cl 3p. A shell may have gaps between its marks, so its centre is a mean and needn't be a level. Weight in a distant band can pull a mark far out, and the centre too.", "The U lowers the filled states of the shell that it acts on and raises the empty ones, so these figures depend on its size.", "In reality the 5f states of U are much changed by spin–orbit coupling and by correlation, which are left out, so their figures are only a rough guide.", "The shares of the highest filled and the lowest empty state are means over any states that are degenerate with them. Those within 0.3 eV can differ, since a flatter band nearby can outweigh that state.", "The rest of the states lies in shells that aren't named, such as most elements' outer s, or in no orbital, as between the atoms. Most metals' empty p shells aren't projected on, so their neighbours' counts and shares take in part of that weight.", "The d shell of U is wide enough to take in part of the neighbours' states, so its weight in the filled states can be too high.", "The remaining notes are on the crystal's structure and ground state.", "The ground state's moments on uranium are the spins alone, without the orbital moments that spin–orbit coupling brings. The real moments on uranium, and their order, may be quite different, or they may vanish.", "In our tests on UO₂, CeO₂ and CeF₃, the gap in r²SCAN+U was about 1 to 3 eV too narrow (against the measured gaps in Chen and Kaltsoyannis, J. Phys. Chem. C 126, 11426, 2022; Lukens et al., Chemical Science, 2023; and Itoh et al., Journal of Luminescence, 2009).", "r²SCAN+U can choose the wrong magnetic order, or give one to a crystal that really has none."], "caution": "The crystal's structure or ground state is in some doubt; see the notes after the results.", "structure": {"cell": {"a": 6.48, "c": 12.299}, "sites": [["Na", "4e", 0, 0, 0.335], ["U", "2a", 0, 0, 0], ["Cl", "4f", 0.2892, 0.2892, 0], ["Cl", "8j", 0.3047, 0.3047, 0.3425]], "relaxed_in": "r²SCAN+U (U = 1 eV on uranium)", "starting_structure": "a calculated one from the Open Quantum Materials Database"}, "values": {"filled_shells": {"U 6d": {"electrons_per_atom": 2.1, "centre_eV": null, "lower_mark_eV": null, "upper_mark_eV": -2.5}, "U 5f": {"electrons_per_atom": 2.7, "centre_eV": -0.77, "lower_mark_eV": -2.4, "upper_mark_eV": 0.0}, "Cl 3p": {"electrons_per_atom": 5.4, "centre_eV": -2.34, "lower_mark_eV": -3.5, "upper_mark_eV": -1.6}}, "shares_within_0.3_eV_of_the_valence_band_top_percent": {"U 5f": 85, "Cl 3p": 14, "the rest": 1}, "shares_within_0.3_eV_of_the_conduction_band_bottom_percent": {"U 5f": 87, "Cl 3p": 11, "the rest": 2}, "shares_of_the_highest_filled_state_percent": {"U 5f": 82, "Cl 3p": 17, "the rest": 1}, "shares_of_the_lowest_empty_state_percent": {"U 5f": 89, "Cl 3p": 9, "the rest": 3}, "other_spins_edge_below_the_valence_band_top_eV": 1.18, "other_spins_edge_above_the_conduction_band_bottom_eV": 0.93, "top_and_bottom_have_opposite_spins": false}, "ground_state": {"method": "r²SCAN+U", "program": "dft", "energy_above_hull_meV_per_atom": 0, "magnetic_order": "ferromagnetic", "kind_of_order_is_decided_in_this_method": false}, "notes_on_the_results": {"notes": ["Part of U 6d lies far down, among the s bands, which pull its lower mark down to −14.6 eV, and can pull its centre too, which comes out at −5.18 eV, so neither is given as a value.", "The remaining notes are on the crystal's structure and ground state.", "The magnetic order is undecided, since the lowest states are too close to rank with confidence.", "An order of the f orbitals shifts atoms by up to 0.03 Å, which is averaged out in the structure that is given.", "The electrons with a U may settle in several states, and this is the lowest that a search found in this cell."]}, "run_times": {"this_property": ["r²SCAN+U single point with density of states (18 atoms, 48 k-points, 405-point k-mesh for the density of states, spin-polarised): 2.1 min on 16 vCPUs (Intel Xeon)."]}}